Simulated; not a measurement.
{"formula": "Tl4N2Br5", "space_group": "C2/m", "property": "optical response and colour of a metal", "method": {"name": "r²SCAN+rVV10", "program": "dft", "known_error": "In our tests on 21 metals, its reflectance near 633 nm missed the measured one by 4 percentage points in the median, but by 19 to 28 in copper, TiN and AuAl₂, and in an earlier test by 38 in VN."}, "notes": ["The spectrum is that of independent particles, without local fields or spin–orbit coupling. The free electrons' damping isn't calculated, but taken as 0.1 eV. The transitions between bands are smeared by 0.1 eV, and their lifetimes, which would smooth peaks and dips, are left out.", "A reflectance is a flat surface's at normal incidence, and the colour is that of its mirror reflection in daylight. They and ε are means over polarisations. The film is free-standing and has that mean ε, and the sunlight is AM1.5G. The sphere is far smaller than the wavelength, and a value for a range is a mean over photon energy. The dip is the lowest clear local minimum from 390 to 750 nm, and its place is only rough.", "The lowest plasmon is taken as the first energy at which ε₁ rises through zero with an ε₂ under 2, or under 5 if that zero is sharp. The strongest peak of energy loss can lie far higher. Over 8 eV ε₁ often grazes zero, so the plasmon can be many eV wide, and another zero could have counted. Its energy hasn't been tested against measurement."], "caution": "The crystal's structure or ground state is in some doubt; see the notes after the results.", "values": {"unscreened_plasma_energy_of_free_electrons_eV": 1.26, "least_unscreened_plasma_energy_over_polarisations_eV": 0.44, "polarisation_of_plasmon_and_onset": "in the direction in which the crystal conducts best", "lowest_plasmon_eV": 8.43, "interband_onset_eV": null, "reflectance_percent": {"450 nm": 13, "550 nm": 12, "633 nm": 13, "650 nm": 14}, "permittivity_at_633_nm": {"ε1": 3.8, "ε2": 1.9}, "dip_in_reflectance": {"wavelength_nm": 530, "reflectance_percent": 11}, "interband_ε2": {"0.5 eV": 13, "0.75 eV": 3.6, "1 eV": 1.3, "1.25 eV": 2.2, "1.5 eV": 2.0, "2 eV": 1.9, "3 eV": 0.77, "5 eV": 6.6}, "colour_CIELAB": {"L*": 42, "a*": 5, "b*": -3, "C*": 5}, "sunlight_absorbed_by_an_opaque_piece_percent": 82, "daylight_through_a_10_nm_film_percent": 84, "width_of_hyperbolic_range_eV": 0.41, "absorption_of_a_small_sphere_in_water_um2_per_um3": {"400 to 700 nm": 4.9, "700 to 1350 nm": 8.8}, "mean_interband_ε2_from_800_to_2500_nm": 3.3}, "structure": {"cell": {"a": 15.904, "b": 4.995, "c": 8.686, "beta": 111.37}, "sites": [["Tl", "4i", 0.1825, 0, 0.2814], ["Tl", "4i", 0.4065, 0, 0.1754], ["N", "4i", 0.0048, 0, 0.5657], ["Br", "2a", 0, 0, 0], ["Br", "4i", 0.2291, 0, 0.8284], ["Br", "4i", 0.3715, 0, 0.5581]], "relaxed_in": "r²SCAN+rVV10", "starting_structure": "a calculated one from the Alexandria database"}, "ground_state": {"method": "r²SCAN+rVV10", "program": "dft", "energy_above_hull_meV_per_atom": 65, "magnetic_order": "none"}, "notes_on_the_results": {"notes": ["The free electrons' plasma energy is 1.26 eV (1.6 along b, 1.4 at 47° from a and 0.4 at 26° from c). The plasmon is given for light polarised in the direction in which the crystal conducts best. That polarisation's ε₁ first rises through zero at 0.61 eV, but with an ε₂ of 3.0 that is too damped to count as a plasmon. With such a loss a zero counts only if its width is under a fifth of its energy, and this one's width is 0.40 eV. The lowest zero that is sharp, or has little loss, is the plasmon at 8.43 eV.", "Up to 8 eV, the mean ε₂ of the transitions between bands has local peaks of 2.4 at 1.4 eV and 7.1 at 5.4 eV. For light polarised in the direction in which the crystal conducts best, the ε₂ of the transitions between bands is already over 1 at 0.3 eV, the lowest energy that is looked at, so no onset is given. But it falls under 1 higher up. Counting only energies below 5 eV, it stays there longest from 3.10 eV, and that stretch ends at 3.63 eV. A clear window, in which it stays under 1 just above the plasmon, is looked for only where the plasmon lies under 5 eV.", "At 633 nm, depending on the polarisation, the reflectance runs from 10 to 15%, a contrast of 5 points.", "Between 0.5 and 5 eV, a small sphere of it in water absorbs with its most prominent peak at 0.98 eV, where its cross-section for each volume is 25 μm² per μm³ and ε is −3.7 + 1.5i for the polarisation that absorbs most. The sphere's plasmon needs ε₁ near −3.5 and a small ε₂.", "From 0.63 eV to 1.04 eV the crystal is hyperbolic: ε₁ is negative for one polarisation and positive for another, and in both larger in size than ε₂. The loss matters least at 0.92 eV, where ε is −6.2 + 1.7i at 47° from a and 6.1 + 0.73i at 25° from c. Its lower end is set by the negative ε₁, and just beyond it ε is −19 + 19i at 40° from a. Its upper end is set by the negative ε₁, and just beyond it ε is −1.7 + 1.8i at 44° from a.", "The remaining notes are on the crystal's structure and ground state.", "The crystal's relaxation moved far from the starting structure."]}, "run_times": {"this_property": ["r²SCAN+rVV10 single point with independent-particle optics (11 atoms, 200 k-points, 100-point k-mesh for the optics, 136 bands, k·p interpolation between the k-points): 31 s on 16 vCPUs (AMD EPYC)."]}}